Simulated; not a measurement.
{"step": "CH3* → CH2* + H*", "face": "Co(0001)", "about": "Part of a network of reactions for the thermal atomic layer deposition of Co on itself. The slab was cut from the crystal at rev-vdW-DF2's lattice (a = 2.478, c = 4.003 Å), and is 6.0 Å thick, with its lowest 50% of atoms held. It's a magnet in rev-vdW-DF2, with up to 1.7 μB on an atom, and the learned potentials that proposed its structures take no spin. In rev-vdW-DF2's tests of this slab with Cl, CO and an adatom, a finer k-mesh than the energies' moved an energy of adsorption by up to 0.02 eV (1.2%), a wider cell (where the site was the same) by 0.01 eV (0.7%), and more held layers by 0.02 eV (0.9%), where the percentages are of those energies' mean size. r²SCAN+rVV10 makes the clean slab a stronger magnet than rev-vdW-DF2 does (1.80 μB an atom against 1.67), and can stand apart on it: counted from CH₄ and H₂, it puts a C atom 0.67 eV higher, against at most 0.13 on the pure metals without spin.", "method": "Plane-wave PAW DFT in our DFT code. rev-vdW-DF2 made the structures and vibrations, from starts that learned potentials proposed, and r²SCAN+rVV10, optB88-vdW and RPBE are single points on those structures. optB88-vdW is close kin to rev-vdW-DF2, so their agreement shows little, and RPBE has no dispersion, so it binds large fragments too weakly. A star marks what is adsorbed. Each fragment is alone in its cell on a clean face, where a film that grows is crowded and rough. Energies are electronic, with no zero-point energy unless they say so. The slab is Co64, with its lowest 32 atoms held, in a cell of 0.85 nm² by 22.5 Å, with a dipole correction. Its k-mesh is 2×2 shifted for structures and 3×3 shifted for energies, which are extrapolated from a Gaussian smearing of 0.2 eV. Each energy had a search for lower electronic states. rev-vdW-DF2's also tested for a magnet, and the other methods have spin only where it found one. Wavenumbers are with the slab held still, so by the reduced mass the stretch of a bond to one of its atoms is too low, by up to about half where that atom is much the lighter. Reactants and products are each at their lowest found, and apart, from runs that aren't among those timed here. Atoms count as bonded within 1.22 times the sum of their covalent radii plus 0.1 Å, and hollows of different stacking aren't told apart.", "search": "The learned potential PET-MAD began 18 scans and 40 guesses with the bonds half made, and refined the lowest, which it also tried at 24 other places. Another learned potential climbed from 32 copies of the lowest tops. DFT tried 2 of the lowest paths, and a lower one may exist. Moves between sites and conformers are taken to be faster than the step. One calculator jumped between all these structures, which is the likely cause of any warning on its trajectory's energy.", "known_errors": ["Against 15 barriers of small molecules on Ru, Rh, Ir and NiAl, derived from measurements (three are those of functionals that match molecular beams, one of them RPBE), the mean absolute error was 0.41 eV (46% of the mean size) in rev-vdW-DF2, 0.50 (55%) in r²SCAN+rVV10, 0.35 (39%) in optB88-vdW and 0.16 (18%) in RPBE. On average rev-vdW-DF2 put the 7 from the gas 0.56 eV (77%) too low, the 5 splittings on the surface 0.29 eV (31%) too low and the 3 recombinations 0.28 eV (22%) too high. In rev-vdW-DF2, 29 differences between them of over 0.2 eV (0.87 on average) were 58% off, and 86% had the right sign. So rev-vdW-DF2 missed our pass mark (0.2 eV and 25%, with differences under 50% off and 85% right in sign). RPBE met it. Trends between faces are barely tested. No measured case had a halogen, a precursor or a large ligand, or was on Mo or a silicide.", "A random 162 steps were searched again on PET-MAD alone, about three times as hard and from another seed. In rev-vdW-DF2 its top was over 0.1 eV lower (about 14% of a typical barrier) in 24, and that much higher in 11. Only 10 of the lower ones were converged saddles that lead to the products, and those were at most 0.5 eV lower.", "As a test of the program alone, VASP made r²SCAN+rVV10 single points on the same structures for 1099 steps of smaller fragments without spin. Its barriers differed from our DFT code's by a mean 0.004 eV (0.6% of their mean size), and by at most 0.03."], "outcome": "The top is a saddle that was converged on DFT's forces, with a negative curvature along its mode. DFT relaxations from its two sides gave the structures before and after it. Those could stop at 0.05 eV/Å, so either may be a shelf and no true minimum.", "top_above_the_reactants_eV": {"rev-vdW-DF2": 0.65, "r²SCAN+rVV10": 0.85, "optB88-vdW": 0.7, "RPBE": 0.77, "range": "0.20 eV, 27% of their mean size (0.20 eV without RPBE)"}, "reaction_energy_eV": {"rev-vdW-DF2": 0.1, "r²SCAN+rVV10": 0.29, "optB88-vdW": 0.14, "RPBE": 0.22, "range": "0.19 eV, 101% of their mean size (0.19 eV without RPBE)", "signs": "agree"}, "rates": {"about": "By transition-state theory, at kT/h over the highest in free energy of the top and the two sides, with no tunnelling, diffusion or count of equivalent paths. Where two fragments meet, a constant is per site, and is to be multiplied by both coverages. The adsorbate's atoms vibrate harmonically on a rigid slab, with imaginary modes and those under 50 cm⁻¹ raised to that, which understates the entropy of what is loosely bound.", "°C": [200, 300, 400], "forward": {"rev-vdW-DF2_zero_point_change_to_the_top_eV": -0.15, "rev-vdW-DF2_prefactor_over_the_top_at_300_°C_per_s": "1.2e+13", "log10_rate_constant_per_s": {"rev-vdW-DF2": [7.7, 8.7, 9.4], "r²SCAN+rVV10": [5.6, 7.0, 8.0], "optB88-vdW": [7.2, 8.3, 9.1], "RPBE": [6.5, 7.7, 8.6], "range": [2.1, 1.7, 1.4], "range_without_RPBE": [2.1, 1.7, 1.4]}}, "backward": {"rev-vdW-DF2_zero_point_change_to_the_top_eV": -0.02, "rev-vdW-DF2_prefactor_over_the_top_at_300_°C_per_s": "2.1e+13", "log10_rate_constant_per_s": {"rev-vdW-DF2": [7.6, 8.6, 9.4], "r²SCAN+rVV10": [7.5, 8.6, 9.3], "optB88-vdW": [7.6, 8.6, 9.4], "RPBE": [7.6, 8.7, 9.4], "range": [0.1, 0.1, 0.1], "range_without_RPBE": [0.1, 0.0, 0.1]}}}, "in_rev-vdW-DF2": {"apart": {"CH3*": "C to 3 Co", "CH2*": "C to 3 Co; H to 1 Co", "H*": "H to 3 Co"}, "along_the_path": {"before": {"eV_against_the_top_on_the_structures_mesh": -0.63, "parting_C1–H2_Å": 1.12, "bonded": "C to 3 Co"}, "top": {"eV_against_the_top_on_the_structures_mesh": 0.0, "parting_C1–H2_Å": 1.71, "bonded": "C to 3 Co; H to 1 Co"}, "after": {"eV_against_the_top_on_the_structures_mesh": -0.54, "parting_C1–H2_Å": 2.92, "bonded": "C to 3 Co; H to 3 Co; H to 1 Co"}}, "at_the_top": {"bonds_to_the_slab_Å": {"C1–Co(s)": [1.92, 2.0, 2.05], "H2–Co(s)": [1.52]}, "own_bonds_Å": {"C1–H3": 1.1, "C1–H4": 1.14}, "bader_charge_e": -0.46, "bader_charges_e": {"C1": -0.49, "H2": -0.08, "H3": 0.08, "H4": 0.02}, "work_function_eV": {"clean": 5.21, "with_it": 4.82}, "d_band_centre_of_the_bonded_atoms_when_clean_eV": -1.39, "moment_of_the_cell_μB": {"clean": 106.89, "with_it": 105.35}, "largest_move_of_a_slab_atom_Å": 0.09, "wavenumbers_cm-1": "788i 203 262 280 360 513 714 871 1319 1818 2566 2942", "structure_Å": "C1 0.00 0.00 1.42; H2 1.57 -0.66 1.55; H3 -0.43 -0.57 2.26; H4 0.22 1.02 1.87; Co(s) -1.31 -0.65 0.04; Co(s) 1.21 -0.67 0.08; Co(s) -0.08 1.51 0.04"}}, "run_times": ["a search for a fragment's poses with the learned potential PET-MAD (68 atoms): 84 s on 16 vCPUs (AMD EPYC).", "a search for a step's saddles with the learned potential PET-MAD (68 atoms): 478 s on 16 vCPUs (AMD EPYC).", "rev-vdW-DF2 search for a saddle and its ends in our DFT code, with the learned potential PET-MAD choosing the steps (68 atoms): 1,654 s on 16 vCPUs (Intel Xeon).", "rev-vdW-DF2 relaxation of a slab in our DFT code (64 atoms): 82 s on 16 vCPUs (Intel Xeon).", "rev-vdW-DF2 single point on a slab in our DFT code, with a search for lower electronic states, 3 runs (64 to 68 atoms): 138 to 294 s each on 16 vCPUs (Intel Xeon).", "r²SCAN+rVV10 single point on a slab in our DFT code, with a search for lower electronic states, 2 runs (64 to 68 atoms): 241 to 416 s each on 16 vCPUs (AMD EPYC, Intel Xeon).", "optB88-vdW single point on a slab in our DFT code, with a search for lower electronic states, 2 runs (64 to 68 atoms): 135 to 277 s each on 16 vCPUs (AMD EPYC, Intel Xeon).", "RPBE single point on a slab in our DFT code, with a search for lower electronic states, 2 runs (64 to 68 atoms): 124 to 178 s each on 16 vCPUs (AMD EPYC, Intel Xeon).", "searches for saddles and their ends with a learned potential, and not DFT (68 atoms): 14 s on one shared H100.", "rev-vdW-DF2 force constants of an adsorbate by finite differences in our DFT code (68 atoms): 356 s on 16 vCPUs (AMD EPYC)."]}